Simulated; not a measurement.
{"formula": "Ba2IrO4", "space_group": "I4/mmm", "property": "surface energy and work function", "of": {"face": "(1 0 1)", "terminations": ["half a plane of Ba, with O at 0.56 Å beneath it as cut", "half a plane of Ba, with O at 0.77 Å beneath it as cut"]}, "method": {"name": "r²SCAN on a slab", "program": "dft", "known_error": "In our r²SCAN tests on four faces of Fe and Ni, work functions were 0.25 to 1.0 eV too low, and Fe's mean surface energy matched measurement; other magnets' are untested."}, "notes": ["The slab was started in the crystal's magnetic order, and no other was tried at the face.", "The surface stress is rough: in our test on one face of a metal, it went from 0.8 to 1.9 N/m with the mesh and the thickness.", "The moments are sizes, for each element's outermost atoms, however deep those lie. Each is within a sphere whose radius is about 0.4 of its atom's shortest bond, so a change in that bond at the face changes the value by that alone.", "The cut leaves half of one plane on each side, and a face that ends in a whole plane can have very different values.", "The cut breaks 26.8 Ba–O (2.68 to 2.84 Å) and 3.6 Ir–O (2.01 Å) bonds per nm², for the two new faces together.", "The slab's two sides differ, so its energy and stress are their means, and any pair of numbers is in the order of the terminations.", "The slab is bare and stoichiometric. A learned potential (PET-OMat) chose its cut and starting positions, from which r²SCAN relaxed it, with its middle held. A reconstruction may have been missed, and no other thickness was tried.", "The values leave out spin–orbit coupling.", "The remaining notes are on the crystal's structure and ground state.", "Without a U, r²SCAN can turn an insulating oxide or halide with moments into a metal.", "The magnetic orders were compared without spin–orbit coupling, which is strong on Ir, and can change which is lowest.", "r²SCAN can give a metal moments that are too large, or that the real one lacks, and can choose the wrong order."], "caution": "The crystal's structure or ground state is in some doubt; see the notes after the results.", "structure": {"cell": {"a": 4.013, "c": 13.364}, "sites": [["Ba", "4e", 0, 0, 0.3547], ["Ir", "2a", 0, 0, 0], ["O", "4c", 0, 0.5, 0], ["O", "4e", 0, 0, 0.1544]], "relaxed_in": "r²SCAN", "starting_structure": "a calculated one from the Materials Project", "slab": {"atoms": 42, "thickness_A": 11.5, "surface_cell": {"a": 7.26, "b": 8.03, "gamma": 74.0}}}, "values": {"mean_surface_energy_J_per_m2": 0.94, "work_function_eV": [1.57, 3.31], "mean_tensile_surface_stress_averaged_over_directions_N_per_m": 2.2, "outer_atoms_move_out_from_slab_middle_A": [{"Ba": -0.19}, {"Ba": 0.13}], "moment_within_spheres_of_topmost_atoms_μB": [{"Ir": 0.45}, {"Ir": 0.99}], "their_moment_within_spheres_in_the_crystal_μB": [{"Ir": 0.4}, {"Ir": 0.4}]}, "ground_state": {"method": "r²SCAN", "program": "dft", "energy_above_hull_meV_per_atom": 14, "magnetic_order": "ferromagnetic", "kind_of_order_is_decided_in_this_method": false}, "notes_on_the_results": {"notes": ["Another cut of this face gives 0.96 J/m².", "The remaining notes are on the crystal's structure and ground state.", "The magnetic order is undecided, since the lowest states are too close to rank with confidence.", "Spin–orbit coupling takes the ground state's largest spin moment from 0.41 to 0.21 μB."]}, "run_times": {"this_property": ["The learned potential PET-OMat, first guess at the structure, which DFT may not use (7 atoms): 10 s on 4 vCPUs (AMD EPYC).", "The learned potential PET-OMat, screening and relaxations of candidate slabs, 3 runs (at most 96 atoms): from 41 s (1 face) to 3.5 min (13 faces) on 16 vCPUs (Intel Xeon), summing to 5.1 min.", "r²SCAN relaxation in a fixed cell, 5 runs (spin-polarised, cell with vacuum): from 2.9 min (28 atoms, 49 k-points, 7 steps) to 36 min (42 atoms, 25 k-points, 9 steps) on 16 vCPUs, summing to 84 min.", "r²SCAN single point, 8 runs (spin-polarised): from 57 s (7 atoms, 2,300 k-points) to 21 min (42 atoms, 56 k-points, cell with vacuum) on 16 vCPUs, summing to 42 min.", "Together these used 35 vCPU-hours.", "These runs were for 4 cuts of its faces together."]}}